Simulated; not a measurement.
{"formula": "LaIrPdSn2", "space_group": "P2_1/m", "property": "Mössbauer parameters", "of": {"nucleus": "193Ir"}, "method": {"name": "r²SCAN", "program": "dft", "known_error": "These runs use's own PAW data, which differ from the ground state's."}, "notes": ["Spin–orbit coupling is left out, which can move the gradients at and beside Ir and Sn. In our tests it moved some heavy elements' by next to nothing, and Bi's in Bi₂Se₃ by over half."], "values": {"sites": {"Ir": {"isomer_shift_mm_per_s": 0.17, "quadrupole_splitting_mm_per_s": 0.1, "Vzz_1e21_V_per_m2": 0.66, "asymmetry": 0.21, "Vzz_axis": "at 29° to its shortest bond (to Sn)"}}}, "structure": {"cell": {"a": 4.671, "b": 4.641, "c": 10.362, "beta": 92.09}, "sites": [["La", "2e", 0.2386, 0.25, 0.2525], ["Ir", "2e", 0.2645, 0.25, 0.6277], ["Pd", "2e", 0.7957, 0.25, 0.0017], ["Sn", "2e", 0.2832, 0.25, 0.8767], ["Sn", "2e", 0.7539, 0.25, 0.5007]], "relaxed_in": "r²SCAN", "starting_structure": "a calculated one from the Open Quantum Materials Database"}, "ground_state": {"method": "r²SCAN", "program": "dft", "energy_above_hull_meV_per_atom": 0, "magnetic_order": "none"}, "notes_on_the_results": {"notes": ["The parameters are for atoms at rest. Velocities are for the γ ray of 73 keV. The splitting has the sign of eQVzz, for the ground level's tabulated quadrupole moment Q of +751 mb (Stone, IAEA, INDC(NDS)-0833, 2021).", "At Ir, a coarser mesh of k-points changes the quadrupole splitting by 0.01 mm/s.", "By Löwdin's projections in the DFT code, Ir's d orbitals hold 8.22 electrons, and dxy + dx²−y² − (dxz + dyz)/2 − dz² is −0.04, with z along the axis of Vzz. These counts move charge from anions to cations, so they compare only between sites with like neighbours, and to about 0.03 electron. A positive imbalance makes Vzz more positive, but uneven p orbitals, which aren't counted, often outweigh it.", "The isomer shift is against Ir metal, from the density at the nucleus by a straight line that is fitted to the measured shifts of 7 sites. So few sites make the known error itself unsure, and five of them are complex ions, which we calculated in salts of our own choice."]}, "run_times": {"this_property": ["r²SCAN single point with electric field gradients (10 atoms, 1,728 k-points): 46 s on 16 vCPUs (Intel Xeon).", "r²SCAN single point with electric field gradients on a coarser k-mesh as a check (10 atoms, 864 k-points): 3.6 min on 4 vCPUs (Intel Xeon).", "r²SCAN single point (10 atoms, 432 k-points): 20 s on 16 vCPUs (AMD EPYC).", "Together these used 32 vCPU-minutes."]}}